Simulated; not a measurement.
{"series": "Adatoms on Co(0001) with Cr in a quarter of its top layer", "what_changes": "the adatom", "about": "These values are gathered from the members' own records, and the series may have further members that aren't given here. A pair of members is compared in the methods that have both. The methods disagree on it if two put it in opposite orders, each by more than any stated margin, and it's otherwise too close to tell if one is within that margin. Signs are counted likewise. A percentage is null where the mean size is within the margin. Agreement between methods doesn't show that they're right.", "quantities": [{"quantity": "barrier for hopping, in the easiest direction, in eV", "methods_and_checks": ["Plane-wave PAW in the DFT code. Sites and paths were searched on a learned potential that was corrected to each member's first method, and were converged in every semilocal one, while any hybrid's values are single points. A barrier for hopping is the highest saddle on the lowest route that was found from the adatom's lowest site to a copy of it, less that site's energy. On flat faces, mostly of metals, r²SCAN+rVV10's barriers have a median error of 26% against 87 measurements, which misses our mark of 20%. No strained, capped, alloyed or partly covered metal was among them."], "members": [{"member": "Co", "note": "Its own record lists a doubt.", "RPBE": 0.53, "r²SCAN+rVV10": 0.709}, {"member": "Cu", "RPBE": 0.304, "r²SCAN+rVV10": 0.482}, {"member": "Mo", "RPBE": 0.494, "r²SCAN+rVV10": 0.46}, {"member": "Ru", "note": "Its own record lists a doubt.", "RPBE": 0.177, "r²SCAN+rVV10": 0.643}], "agreement": {"margin": 0.02, "r²SCAN+rVV10 against RPBE": {"on_each_member's_sign": {"agree": 4, "disagree": 0}, "on_each_pair's_order": {"agree": 3, "disagree": 3}, "mean_difference": 0.197, "mean_absolute_difference_as_percent_of_the_mean_size": 56.9, "mean_absolute_difference_in_changes_between_members_as_percent_of_their_mean_size": 120.2}}}, {"quantity": "adsorption energy, in eV", "methods_and_checks": ["Plane-wave PAW in the DFT code. Sites and paths were searched on a learned potential that was corrected to each member's first method, and were converged in every semilocal one, while any hybrid's values are single points. An adsorption energy is from the clean slab and the free atom, and is negative where the atom binds. Against 26 measured adsorption energies of metal atoms, nearly all on metals, r²SCAN+rVV10's median error is 26% (0.53 eV; always guessing the measured median gives 15%), and it binds too strongly in 21. That misses our mark of 10%."], "members": [{"member": "Co", "note": "Its own record lists a doubt.", "RPBE": -3.55, "r²SCAN+rVV10": -4.214}, {"member": "Cu", "RPBE": -2.719, "r²SCAN+rVV10": -3.648}, {"member": "Mo", "RPBE": -3.928, "r²SCAN+rVV10": -3.753}, {"member": "Ru", "note": "Its own record lists a doubt.", "RPBE": -4.568, "r²SCAN+rVV10": -5.329}], "agreement": {"margin": 0.02, "r²SCAN+rVV10 against RPBE": {"on_each_member's_sign": {"agree": 4, "disagree": 0}, "on_each_pair's_order": {"agree": 5, "disagree": 1}, "mean_difference": -0.545, "mean_absolute_difference_as_percent_of_the_mean_size": 17.1, "mean_absolute_difference_in_changes_between_members_as_percent_of_their_mean_size": 57.5}}}]}